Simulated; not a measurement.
{"formula": "WSe2", "space_group": "P6_3/mmc", "property": "a dopant's or impurity's charge states, levels and formation energy", "of": {"defect": "Sb on W's site"}, "series": ["Guests on W's site in WSe2 (P6_3/mmc)", "Sb on W's site in different crystals"], "results": {"r²SCAN+rVV10": {"method": {"name": "r²SCAN+rVV10 supercell at one k-point, searched from several starting structures in PBEsol, corrected for its size, and set against HSE06's band edges, with the energies of the states that are stable or nearly so from a larger supercell of 114 atoms at four k-points", "program": "VASP 6.6.1 for the supercells and the alignment of the band edges, and our DFT code for the host's permittivities, gap in HSE06 and competing phases, with our own scripts for the search, the relaxations and the size correction", "known_error": "As it's run here, 16 levels of single donors were 0.12 eV from measured ones on average, or 39% of their mean depth. It gave no value for 4 more, which may be the harder ones. The tests of the method as it's run here weren't blind: the calculation, and our rules for which values count, were refined after results on those cases had been seen, though nothing was fitted to them. With earlier builds and no larger supercell, a blind test missed our pass mark on 20 donors, whose depths were 0.15 eV from measured ones on average (75% of the mean depth). Formation energies were checked only for 8 interstitial 3d metals in Si, and were 0.43 eV (16%) from measured ones on average, and mostly too low.", "formation_energies": "They are VASP's, all raised by 0.05 eV, which is our DFT code's difference from it on single points at a charge of −1, each with its own elements. That is because VASP's PAW files here are lighter."}, "values": {"host_band_gap_in_HSE06_eV": 1.5, "stable_charges": [1, 0, -1, -2], "transition_levels": [{"charges": "+1/0", "above_valence_band_eV": 0.03, "below_conduction_band_eV": 1.47}, {"charges": "0/-1", "above_valence_band_eV": 0.51, "below_conduction_band_eV": 0.99}, {"charges": "-1/-2", "above_valence_band_eV": 1.28, "below_conduction_band_eV": 0.22}], "formation_energy_with_fermi_level_at_valence_band_top_eV": {"+1": 3.49, "0": 3.52, "-1": 4.03, "-2": 5.31, "-3": 6.93}, "formation_energy_with_fermi_level_in_mid_gap_eV": 3.28, "growth_for_these_energies": {"favours_the_defect": "most", "chemical_potentials_from_elements_at_0_K_eV": {"Sb": -0.71, "W": -1.82}, "in_equilibrium_with": ["solid SbSe₂ (structure by analogy)"]}, "unpaired_electrons": {"+1": null, "0": 1, "-1": 0, "-2": 1}, "capture_of_a_carrier": {"check_of_the_relaxation_energy": {"method": "r²SCAN+rVV10 in VASP, on its own structures, corrected for each cell's size", "in_the_first_supercell_at_one_k_point_eV": 0.04, "in_114_atoms_with_four_k_points_eV": 0.04}, "charge_before": 0, "captures": "electron", "zero_phonon_line_eV": 0.99, "relaxation_energy_eV": 0.04, "mean_phonon_energy_meV": null, "huang_rhys_factor": null, "classical_barrier_to_nonradiative_capture_eV": null, "emission_peak_if_radiative_eV": 0.95, "emission_width_at_300_K_eV": 0.11}}, "bader_charges": {"method": "Bader's partition of r²SCAN+rVV10's density in our DFT code, on VASP's structures and spins, in units of e. They are usually much smaller than formal charges.", "by_the_cell's_charge": {"+1": {"guest": 1.09, "atom_that_it_replaces": 1.18, "nearest_neighbours": [{"element": "W", "count": 2, "mean_charge": 1.17, "in_the_perfect_crystal": 1.17}, {"element": "Se", "count": 6, "mean_charge": -0.54, "in_the_perfect_crystal": -0.59}]}, "0": {"guest": 1.09, "atom_that_it_replaces": 1.18, "nearest_neighbours": [{"element": "W", "count": 2, "mean_charge": 1.15, "in_the_perfect_crystal": 1.17}, {"element": "Se", "count": 6, "mean_charge": -0.58, "in_the_perfect_crystal": -0.59}]}, "−1": {"guest": 1.09, "atom_that_it_replaces": 1.18, "nearest_neighbours": [{"element": "W", "count": 2, "mean_charge": 1.13, "in_the_perfect_crystal": 1.17}, {"element": "Se", "count": 6, "mean_charge": -0.61, "in_the_perfect_crystal": -0.59}]}, "−2": {"guest": 1.05, "atom_that_it_replaces": 1.18, "nearest_neighbours": [{"element": "W", "count": 2, "mean_charge": 1.11, "in_the_perfect_crystal": 1.17}, {"element": "Se", "count": 6, "mean_charge": -0.66, "in_the_perfect_crystal": -0.59}]}}}, "second_code": {"method": "Our DFT code repeated the stable states in r²SCAN+rVV10 as single points on VASP's structures and spins, with its own PAW files and its own energies of the elements. It then searched each for a lower electronic state, with the spin free and the atoms held. The structures, the band edges, any change in a larger supercell and any hydrogen-like estimate are taken from the first calculation, so those aren't checked.", "levels_above_valence_band": {"(+1/0)": {"VASP_eV": 0.03, "dft_eV": 0.03, "difference_as_percent_of_the_gap": 0.1}, "(0/−1)": {"VASP_eV": 0.51, "dft_eV": 0.52, "difference_as_percent_of_the_gap": 0.7}, "(−1/−2)": {"VASP_eV": 1.28, "dft_eV": 1.29, "difference_as_percent_of_the_gap": 0.1}}, "formation_energy_from_the_elements_in_mid_gap": {"VASP_eV": 4.34, "dft_eV": 4.39, "difference_as_percent": 1.2}, "search_by_charge": {"+1": "It found no state more than 0.05 eV lower.", "0": "It found no state more than 0.05 eV lower.", "−1": "It found no state more than 0.05 eV lower.", "−2": "It found no state more than 0.05 eV lower."}}, "g0w0": {"method": "Our DFT code ran G₀W₀ from r²SCAN, without spin–orbit coupling, on the host's own cell, with a k-mesh of 5×5×2, and on the defect's closed shells, with the supercell's 54 sites and one k-point. A closed shell's quasiparticle gives the level with the atoms held, and our own code corrects that for the cell's size, taking its charge as a point. It also adds the change that treating the layers as dielectric slabs makes to r²SCAN+rVV10's level in that cell. VASP's energy of the relaxation that follows is added where an electron leaves, and subtracted where one arrives. A level that takes several electrons at once is the mean of its steps. These levels weren't converged in the cell's size or checked against measurements, and a d or f level can depend strongly on the functional from which G₀W₀ starts.", "host's_gap_eV": 1.48, "levels": {"(+1/0)": {"r²SCAN+rVV10's_level_as_percent_of_HSE06's_gap": 2, "G₀W₀'s_level_above_its_valence_band_eV": -0.04, "as_percent_of_its_gap": -3, "steps": [{"from_charge": 1, "to_charge": 0, "G₀W₀'s_level_with_the_atoms_held_eV": 0.25, "r²SCAN+rVV10's_relaxation_energy_eV": 0.08, "change_in_a_larger_supercell_eV": -0.22}]}, "(0/−1)": {"r²SCAN+rVV10's_level_as_percent_of_HSE06's_gap": 34, "G₀W₀'s_level_above_its_valence_band_eV": 0.52, "as_percent_of_its_gap": 35, "steps": [{"from_charge": -1, "to_charge": 0, "G₀W₀'s_level_with_the_atoms_held_eV": 0.64, "r²SCAN+rVV10's_relaxation_energy_eV": 0.04, "change_in_a_larger_supercell_eV": -0.16}]}, "(−1/−2)": {"r²SCAN+rVV10's_level_as_percent_of_HSE06's_gap": 85, "G₀W₀'s_level_above_its_valence_band_eV": 1.27, "as_percent_of_its_gap": 86, "steps": [{"from_charge": -1, "to_charge": -2, "G₀W₀'s_level_with_the_atoms_held_eV": 1.38, "r²SCAN+rVV10's_relaxation_energy_eV": 0.08, "change_in_a_larger_supercell_eV": -0.03}]}}}}, "HSE06": {"method": {"name": "HSE06 supercell at one k-point, with the atoms relaxed from where r²SCAN+rVV10 left them after a search in PBEsol, and corrected for its size, with r²SCAN+rVV10's changes of energy in a larger supercell of 114 atoms at four k-points", "program": "Our DFT code, after the semilocal runs in VASP 6.6.1, with our own scripts for the search, the relaxations and the size correction", "known_error": "As it's run here, 19 levels of single donors were 0.10 eV from measured ones on average, or 32% of their mean depth. It gave no value for 1 more, which may be the harder ones. The tests of the method as it's run here weren't blind: the calculation, and our rules for which values count, were refined after results on those cases had been seen, though nothing was fitted to them. With an earlier build of VASP, no larger supercell and the atoms held, a blind test missed our pass mark on 20 donors, whose depths were 0.13 eV from measured ones on average (59% of the mean depth)."}, "values": {"host_band_gap_eV": 1.51, "stable_charges": [0, -1, -2], "transition_levels": [{"charges": "0/-1", "above_valence_band_eV": 0.46, "below_conduction_band_eV": 1.06}, {"charges": "-1/-2", "above_valence_band_eV": 1.25, "below_conduction_band_eV": 0.27}], "capture_of_a_carrier": {"check_of_the_relaxation_energy": {"method": "r²SCAN+rVV10 in VASP, on its own structures, corrected for each cell's size", "in_the_first_supercell_at_one_k_point_eV": 0.04, "in_114_atoms_with_four_k_points_eV": 0.04}, "charge_before": 0, "captures": "electron", "zero_phonon_line_eV": 1.06, "relaxation_energy_eV": 0.04, "mean_phonon_energy_meV": null, "huang_rhys_factor": null, "classical_barrier_to_nonradiative_capture_eV": null, "emission_peak_if_radiative_eV": 1.01, "emission_width_at_300_K_eV": 0.11}}}, "DD-RSH-CAM": {"method": {"name": "DD-RSH-CAM supercell at one k-point, with the atoms relaxed from where r²SCAN+rVV10 left them after a search in PBEsol, and corrected for its size, with r²SCAN+rVV10's changes of energy in a larger supercell of 114 atoms at four k-points", "program": "Our DFT code, after the semilocal runs in VASP 6.6.1, with our own scripts for the search, the relaxations and the size correction", "known_error": "As it's run here, 20 levels of single donors were 0.15 eV from measured ones on average, or 50% of their mean depth, and mostly too deep. The tests of the method as it's run here weren't blind: the calculation, and our rules for which values count, were refined after results on those cases had been seen, though nothing was fitted to them. With an earlier build of VASP, no larger supercell and the atoms held, a blind test missed our pass mark on 17 donors, whose depths were 0.19 eV from measured ones on average (79% of the mean depth)."}, "values": {"host_band_gap_eV": 1.51, "stable_charges": [0, -1, -2], "transition_levels": [{"charges": "0/-1", "above_valence_band_eV": 0.49, "below_conduction_band_eV": 1.02}, {"charges": "-1/-2", "above_valence_band_eV": 1.27, "below_conduction_band_eV": 0.24}], "capture_of_a_carrier": {"check_of_the_relaxation_energy": {"method": "r²SCAN+rVV10 in VASP, on its own structures, corrected for each cell's size", "in_the_first_supercell_at_one_k_point_eV": 0.04, "in_114_atoms_with_four_k_points_eV": 0.04}, "charge_before": 0, "captures": "electron", "zero_phonon_line_eV": 1.02, "relaxation_energy_eV": 0.05, "mean_phonon_energy_meV": null, "huang_rhys_factor": null, "classical_barrier_to_nonradiative_capture_eV": null, "emission_peak_if_radiative_eV": 0.97, "emission_width_at_300_K_eV": 0.12}}}}, "agreement": "The functionals r²SCAN+rVV10, HSE06 and DD-RSH-CAM agree that this defect can turn negative (an acceptor level), but not on whether it can also turn positive (a donor level): in r²SCAN+rVV10 it is stable at a charge of +1, 0, −1 and −2; in HSE06 and DD-RSH-CAM at 0, −1 and −2. A level counts here however deep it is, and needn't dope the crystal. Of the levels that can be compared, (0/−1) differs most: r²SCAN+rVV10, HSE06 and DD-RSH-CAM put it 34%, 30% and 32% of the way up their gaps, and differ by 4% of the gap. These results aren't independent: the hybrids start from r²SCAN+rVV10's structures and spins, or from each other's, and try no other charge, and r²SCAN+rVV10 takes HSE06's band edges.", "formation_energy_from_the_elements_in_mid_gap": {"about": "The guest comes from its element at 0 K, and any atom that it replaces returns to its own, so no compound limits their chemical potentials. The Fermi level is in the middle of HSE06's gap, and each method has its own lowest charge there. The elements have r²SCAN's structures and magnetic orders in each method, but for weak moments and moves worth under 0.05 eV, and any change that r²SCAN found in a larger supercell is added in each. Unless it's noted otherwise, the r²SCAN and rev-vdW-DF2 values are VASP's, shifted by our DFT code's difference from it on single points in r²SCAN. The HSE06 value comes from the same code and supercells as its levels, with no dispersion forces. The rev-vdW-DF2 value comes from single points in VASP on r²SCAN's structures and spins, at each charge within 0.5 eV of the lowest in r²SCAN. HSE06's and rev-vdW-DF2's formation energies haven't been checked against measurements. HSE06's value rests on elemental W, and a hybrid is poorly suited to a metal with partly filled d bands.", "r²SCAN+rVV10": {"program": "VASP, shifted towards our DFT code", "charge": -1, "energy_eV": 4.39}, "HSE06": {"program": "our DFT code", "charge": -1, "energy_eV": 4.54, "by_charge_with_fermi_level_at_valence_band_top_eV": {"0": 4.84, "−1": 5.3, "−2": 6.55}}, "rev-vdW-DF2": {"program": "VASP, shifted towards our DFT code", "charge": -1, "energy_eV": 4.17}, "agreement": {"on_the_sign": "they agree", "spread_eV": 0.37, "spread_as_percent_of_the_mean_size": 8}}, "explaining_quantities": {"about": "These are for the first supercell, and the charges that came out stable, except those whose energy is only an estimate. Each functional relaxes from the last one's structure, and stops once it's predicted to gain under 8 meV more (16 in r²SCAN, after its first step), so distances may be a few hundredths of an Å off its own minimum, or still the last one's. One k-point can split bonds that should be equal, by as much as 6% for a soft centre in a narrow gap, and so a splitting of that size doesn't show a real distortion. A guest's move off its site may be false too. Orbitals are Kohn–Sham ones at the supercell's one k-point, which misses the band edges, and count from that functional's own valence-band top with no correction for the cell's charge, so they aren't transition levels. The nearest atoms needn't all be bonded.", "host_band_edges_on_r²SCAN+rVV10's_structure_with_the_mean_potentials_aligned": {"r²SCAN+rVV10": {"valence_band_top_eV": 0.0, "conduction_band_bottom_eV": 1.12}, "HSE06": {"valence_band_top_eV": -0.2, "conduction_band_bottom_eV": 1.3}}, "host_static_permittivity_in_r²SCAN_principal_values": [6.3, 14.6, 14.6], "r²SCAN+rVV10": {"moments_and_shares": "within VASP's atomic spheres", "nearest_atoms_of_the_replaced_atom_Å": {"Se": [2.52, 2.52, 2.53, 2.53, 2.53, 2.53]}, "by_charge": {"+1": {"is_settled": false, "nearest_atoms_Å": {"Se": [2.61, 2.61, 2.61, 2.61, 2.81, 2.82], "W": [3.12, 3.12]}, "guest_off_its_site_Å": 0.31, "largest_move_of_a_host_atom_Å": 0.21, "the_cell's_moment_μB": 0, "highest_filled_orbital": {"eV": -0.33, "percent_on_the_guest": 1}, "lowest_empty_orbital": {"eV": 0.04, "percent_on_the_guest": 3}}, "0": {"nearest_atoms_Å": {"Se": [2.61, 2.62, 2.62, 2.62, 2.79, 2.78], "W": [3.13, 3.13]}, "guest_off_its_site_Å": 0.3, "largest_move_of_a_host_atom_Å": 0.21, "the_cell's_moment_μB": 1, "moment_on_the_guest_μB": 0.01, "highest_filled_orbital": {"eV": 0.07, "percent_on_the_guest": 2}, "lowest_empty_orbital": {"eV": 0.41, "percent_on_the_guest": 4}}, "-1": {"nearest_atoms_Å": {"Se": [2.62, 2.62, 2.62, 2.63, 2.76, 2.76], "W": [3.14, 3.15]}, "guest_off_its_site_Å": 0.29, "largest_move_of_a_host_atom_Å": 0.21, "the_cell's_moment_μB": 0, "highest_filled_orbital": {"eV": 0.51, "percent_on_the_guest": 3}, "lowest_empty_orbital": {"eV": 0.98, "percent_on_the_guest": 10}}, "-2": {"nearest_atoms_Å": {"Se": [2.66, 2.66, 2.67, 2.67, 2.75, 2.75], "W": [3.24, 3.25]}, "guest_off_its_site_Å": 0.18, "largest_move_of_a_host_atom_Å": 0.21, "the_cell's_moment_μB": 1, "moment_on_the_guest_μB": 0.07, "highest_filled_orbital": {"eV": 0.97, "percent_on_the_guest": 11}, "lowest_empty_orbital": {"eV": 1.21, "percent_on_the_guest": 10}}}}, "HSE06": {"moments_and_shares": "Hirshfeld's and Voronoi's, in our DFT code", "nearest_atoms_of_the_replaced_atom_Å": {"Se": [2.52, 2.52, 2.52, 2.52, 2.52, 2.52]}, "by_charge": {"0": {"nearest_atoms_Å": {"Se": [2.6, 2.6, 2.6, 2.6, 2.77, 2.77], "W": [3.13, 3.13]}, "guest_off_its_site_Å": 0.3, "largest_move_of_a_host_atom_Å": 0.21, "the_cell's_moment_μB": 1, "moment_on_the_guest_μB": 0.03, "highest_filled_orbital": {"eV": -0.01, "percent_on_the_guest": 4}, "lowest_empty_orbital": {"eV": 0.76, "percent_on_the_guest": 5}}, "-1": {"nearest_atoms_Å": {"Se": [2.61, 2.61, 2.61, 2.61, 2.74, 2.74], "W": [3.14, 3.14]}, "guest_off_its_site_Å": 0.29, "largest_move_of_a_host_atom_Å": 0.21, "the_cell's_moment_μB": 0, "highest_filled_orbital": {"eV": 0.5, "percent_on_the_guest": 4}, "lowest_empty_orbital": {"eV": 1.37, "percent_on_the_guest": 10}}, "-2": {"nearest_atoms_Å": {"Se": [2.66, 2.65, 2.66, 2.66, 2.74, 2.74], "W": [3.24, 3.25]}, "guest_off_its_site_Å": 0.17, "largest_move_of_a_host_atom_Å": 0.21, "the_cell's_moment_μB": 1, "moment_on_the_guest_μB": 0.1, "highest_filled_orbital": {"eV": 1.05, "percent_on_the_guest": 10}, "lowest_empty_orbital": {"eV": 1.61, "percent_on_the_guest": 9}}}}, "DD-RSH-CAM": {"moments_and_shares": "Hirshfeld's and Voronoi's, in our DFT code", "nearest_atoms_of_the_replaced_atom_Å": {"Se": [2.52, 2.52, 2.52, 2.52, 2.52, 2.52]}, "by_charge": {"0": {"nearest_atoms_Å": {"Se": [2.61, 2.61, 2.61, 2.61, 2.77, 2.77], "W": [3.13, 3.14]}, "guest_off_its_site_Å": 0.29, "largest_move_of_a_host_atom_Å": 0.21, "the_cell's_moment_μB": 1, "moment_on_the_guest_μB": 0.03, "highest_filled_orbital": {"eV": 0.03, "percent_on_the_guest": 4}, "lowest_empty_orbital": {"eV": 0.8, "percent_on_the_guest": 5}}, "-1": {"nearest_atoms_Å": {"Se": [2.62, 2.62, 2.62, 2.62, 2.74, 2.74], "W": [3.14, 3.15]}, "guest_off_its_site_Å": 0.28, "largest_move_of_a_host_atom_Å": 0.21, "the_cell's_moment_μB": 0, "highest_filled_orbital": {"eV": 0.5, "percent_on_the_guest": 4}, "lowest_empty_orbital": {"eV": 1.38, "percent_on_the_guest": 10}}, "-2": {"nearest_atoms_Å": {"Se": [2.66, 2.66, 2.66, 2.66, 2.74, 2.74], "W": [3.24, 3.25]}, "guest_off_its_site_Å": 0.17, "largest_move_of_a_host_atom_Å": 0.21, "the_cell's_moment_μB": 1, "moment_on_the_guest_μB": 0.1, "highest_filled_orbital": {"eV": 1.03, "percent_on_the_guest": 10}, "lowest_empty_orbital": {"eV": 1.61, "percent_on_the_guest": 9}}}}}, "structure": {"host": {"relaxed_in": "r²SCAN+rVV10", "relaxed_by": "our DFT code", "cell": {"a": 3.3, "c": 13.151}, "sites": [["W", "2c", "1/3", "2/3", 0.25], ["Se", "4f", "1/3", "2/3", 0.6234]], "starting_structure": "a measured one from the Crystallography Open Database"}, "defect_in_r²SCAN+rVV10": {"supercell_vectors_Å": [[9.9, 0.0, 0.0], [4.95, 8.574, 0.0], [0.0, 0.0, 13.151]], "the_16_nearest_atoms_from_the_guest_by_charge_Å": {"+1, not settled": [["Se", -0.32, 1.95, 1.7], ["Se", -0.32, 1.95, -1.71], ["Se", 1.53, -1.25, 1.71], ["Se", 1.53, -1.25, -1.71], ["Se", -1.99, -1.15, 1.63], ["Se", -1.99, -1.15, -1.63], ["W", 1.43, 2.78, 0.0], ["W", 3.12, -0.15, 0.0], ["W", -1.98, 2.89, 0.0], ["W", 1.51, -3.16, 0.0], ["W", -3.67, -0.18, 0.0], ["W", -2.0, -3.09, 0.0], ["Se", 3.05, 1.76, 1.65], ["Se", 3.05, 1.76, -1.66], ["Se", -3.54, 1.74, 1.65], ["Se", -0.26, -3.94, 1.65]], "0": [["Se", -0.31, 1.95, 1.71], ["Se", 1.53, -1.24, -1.72], ["Se", -0.31, 1.95, -1.71], ["Se", 1.53, -1.24, 1.72], ["Se", -1.96, -1.14, 1.62], ["Se", -1.96, -1.13, -1.62], ["W", 1.42, 2.78, 0.0], ["W", 3.12, -0.16, 0.0], ["W", -1.94, 2.84, 0.0], ["W", 1.48, -3.11, 0.0], ["W", -1.98, -3.08, 0.0], ["W", -3.66, -0.18, 0.0], ["Se", 3.03, 1.75, 1.66], ["Se", 3.03, 1.75, -1.66], ["Se", -3.55, 1.76, 1.64], ["Se", -3.55, 1.76, -1.64]], "-1": [["Se", 1.54, -1.24, -1.72], ["Se", 1.54, -1.24, 1.72], ["Se", -0.3, 1.96, 1.72], ["Se", -0.3, 1.96, -1.72], ["Se", -1.94, -1.12, -1.6], ["Se", -1.94, -1.12, 1.6], ["W", 1.4, 2.81, 0.0], ["W", 3.14, -0.19, 0.0], ["W", -1.93, 2.81, 0.0], ["W", 1.46, -3.08, 0.0], ["W", -1.97, -3.08, 0.0], ["W", -3.66, -0.18, 0.0], ["Se", 3.01, 1.74, 1.65], ["Se", 3.01, 1.74, -1.66], ["Se", -3.55, 1.76, 1.64], ["Se", -3.55, 1.77, -1.64]], "-2": [["Se", 1.65, -1.16, -1.74], ["Se", -0.18, 2.01, 1.74], ["Se", 1.65, -1.16, 1.74], ["Se", -0.17, 2.02, -1.74], ["Se", -1.89, -1.09, -1.67], ["Se", -1.89, -1.1, 1.67], ["W", 1.5, 2.87, 0.0], ["W", 3.24, -0.13, 0.0], ["W", -1.81, 2.85, 0.0], ["W", 1.56, -3.0, 0.0], ["W", -1.86, -3.02, 0.0], ["W", -3.55, -0.11, 0.0], ["Se", 3.12, 1.8, 1.65], ["Se", 3.12, 1.8, -1.65], ["Se", -3.45, 1.82, 1.64], ["Se", -3.45, 1.82, -1.64]]}}}, "notes": {"on all the methods": ["Charges from +1 to −3 were calculated, in a supercell of 54 atoms whose images lie 9.9 Å apart. There, at one mean-value k-point, away from Γ, VASP relaxed 68 defect structures with PBEsol, and then, with r²SCAN+rVV10, the best at each charge that the defect held. A relaxation stops, often at its first step in the second functional, once it is predicted to gain under 4 meV more in the first or 8 meV in the second (16 after its first step), and that gain is counted. One that runs out of steps may have up to 50 meV left. The size correction (after Kumagai and Oba) uses a static permittivity of 6.4 to 14.6 by axis. That correction takes the crystal as uniform, and served for the search's comparisons of sites, structures and spins in PBEsol and r²SCAN+rVV10, and for relaxation energies. For the formation energies and levels it was then replaced, in each functional and supercell, by a like correction for a Gaussian charge in a stack of dielectric slabs, one for each layer, with 0.7 Å of vacuum between them and the same overall permittivities. That includes a dipole across the nearest gap between layers, whose size was matched to the far atoms' potentials. None of the tests against measurements used the slabs. Of the structures in PBEsol, 44 began from random distortions, at charges of +1, 0, −1, −2 and −3. Where PBEsol left other forms near the best there, the lowest few were relaxed in r²SCAN+rVV10 too. That stage found no clearly lower state that is counted.", "Only the nearest neighbours are listed, so longer bonds may be left out.", "Every value leaves out spin–orbit coupling, which in r²SCAN+rVV10 narrows the host's gap by 0.08 eV (7%).", "The host was relaxed with its symmetry kept. On a coarser k-mesh that both codes took, VASP's gap with the supercell's PAW files differs from our DFT code's in HSE06 by +0.019 eV (+1.3%), and in DD-RSH-CAM by +0.040 eV (+2.7%).", "DD-RSH-CAM's share of exact exchange comes from the electronic permittivity in r²SCAN, and wasn't made self-consistent. Fitted to the screening in the random-phase approximation on r²SCAN's bands, its inverse range is 1.36 Å⁻¹.", "The search can still miss a lower structure. In 91 settled defects of a random sample, twelve further random starting structures at each charge that they held lowered the least energy at some Fermi level by over 0.1 eV in 11, in r²SCAN's first supercell. The median of those falls was 0.4 eV (17% of the gap), and the largest 1.9 eV. Counting unstable charges too, 27 of 424 states fell by over 0.1 eV. This record's values include no such further random structures.", "To scale any error here, 0.1 eV is 6.7% of this crystal's gap in HSE06. The tests and other runs of ours that the methods' notes cite mostly used earlier builds of the programs."], "on r²SCAN+rVV10": ["Aligned by the mean electrostatic potential, HSE06's valence-band top lies 0.20 eV below r²SCAN+rVV10's, and its conduction-band bottom 0.18 eV above r²SCAN+rVV10's, whose gap is 1.12 eV with the supercell's settings. Unless it is said below, a deep level stays put while those edges move, so its depth changes by that edge's shift.", "With r²SCAN+rVV10, VASP also relaxed the states that are stable or nearly so in a larger supercell, of 114 atoms whose images lie 14.4 Å apart, and corrected them likewise. That changed their energies by +0.10 eV at +1, −0.11 eV at 0, −0.27 eV at −1, −0.30 eV at −2 and −0.33 eV at −3. In that cell they and the perfect crystal were last relaxed with four k-points in place of one, which by itself changed their energies by up to 0.06 eV. The results include those changes, while the structures and the relaxation that follows a capture are the first cell's. Any other charge takes the change of the nearest one that was repeated. Counting from the valence-band top, the first cell alone gave (+1/0) at 0.25 eV; (0/−1) at 0.67 eV; (−1/−2) at 1.31 eV. A still larger cell might move (+1/0), (0/−1) and the formation energy by up to as much again, either way.", "At a charge of +1, it has 6 Se at 2.61 to 2.82 Å and 2 W at 3.12 Å, where W had 6 Se at 2.53 Å and 2 W at 3.30 Å, and lies 0.3 Å off the site. At a charge of 0, with one unpaired electron and 84% of the atoms' spin on four W, it has 6 Se at 2.61 to 2.79 Å and 2 W at 3.13 Å, where W had 6 Se at 2.53 Å and 2 W at 3.30 Å, and lies 0.3 Å off the site. At a charge of −1, it has 6 Se at 2.62 to 2.76 Å and 2 W at 3.14 Å, where W had 6 Se at 2.53 Å and 2 W at 3.30 Å, and lies 0.3 Å off the site. At a charge of −2, with one unpaired electron, it has 6 Se at 2.66 to 2.75 Å and 2 W at 3.24 Å, where W had 6 Se at 2.53 Å and 2 W at 3.30 Å.", "At a charge of 0 the defect can capture an electron from the conduction-band bottom, which frees 0.99 eV. The atoms then move, by 1.3 amu^½ Å in mass-weighted distance, and give 0.04 eV to phonons, so the emission peaks at 0.95 eV. They relax too little within the cell for the phonons' energy to be told from noise, but by a classical estimate the band is 0.11 eV wide at half its height at 300 K. As it came, that energy is 20 meV, for a Huang–Rhys factor of 2.0, which is only for information. The two states' parabolas cross 5.6 eV up, which is the classical barrier to capture without light. Any error in HSE06's gap passes into these energies. With so little relaxation the barrier can't be told from noise either. In our tests of an earlier version of this method in GaN, emission peaks were 0.15 to 0.9 eV too low, or 4 to 26% of its gap.", "Each layer's mean position in its plane was held, since in a supercell one defect can make whole layers slide, as it couldn't in a large crystal. The spin isn't settled, since in the first supercell, with two unpaired electrons the charge of +1 lies only about 0.05 eV higher than with none. That near the conduction-band bottom, and at so high a charge, (−1/−2) may not lie in the gap at all, given the error of the correction for the cell's size.", "The level (+1/0) lies inside r²SCAN's own valence band, and would leave the gap if it moved with that edge to HSE06's. The level (+1/0) lies so near the valence-band top that the charge +1 may not be stable.", "The chemical potentials rest on energies at 0 K in r²SCAN+rVV10, by our DFT code, of the elements, the host and any competing phases, each relaxed within its symmetry and searched for lower magnetic states in small cells. Those phases were picked from lists of known and predicted crystals by earlier calculations and learned potentials' estimates, so one may have been missed. Unmeasured cells that seem to be only the host with a little of the guest weren't counted.", "The formation energy depends only on the difference between the two chemical potentials, and other pairs may give the same.", "The potentials depend on a compound of which our lists have no measured structure. If it isn't really so stable, the defect would usually cost less."], "on HSE06": ["Our DFT code then relaxed the perfect cell and eight of the defect's structures in HSE06, on the same lattice but without dispersion forces. The perfect cell's atoms moved by up to 0.01 Å, which gained 0.03 eV, and the defect's structures were given the same moves beforehand. The valence-band top and the gap of 1.51 eV are HSE06's by our DFT code for the crystal's own cell, whose atoms were relaxed likewise, but on a k-mesh and with its symmetry kept. That widened the gap by 0.01 eV.", "At each structure's end our DFT code searched for a lower electronic state, with the net spin free. The atoms were held in that search, so it can miss a state that is lower only once they have moved. For the states that count it found none more than 0.03 eV lower.", "With r²SCAN+rVV10, VASP also relaxed the states that are stable or nearly so in a larger supercell, of 114 atoms whose images lie 14.4 Å apart, and corrected them likewise. That changed their energies by +0.10 eV at +1, −0.11 eV at 0, −0.27 eV at −1, −0.30 eV at −2 and −0.33 eV at −3. In that cell they and the perfect crystal were last relaxed with four k-points in place of one, which by itself changed their energies by up to 0.06 eV. HSE06 wasn't run in that cell, and its energies at those charges are given the same changes. A still larger cell might move a level by up to as much again, either way. Any other charge takes the change of the nearest one that was repeated.", "As the Fermi level rises through the gap, the defect's charge goes from 0 to −1, then −2. (0/−1) lies 0.46 eV above the valence-band top and 1.06 eV below the conduction-band bottom. (−1/−2) lies 1.25 eV above the valence-band top and 0.27 eV below the conduction-band bottom. No positive state was found to be stable in the gap (though the crossing (+1/0) lies only 0.05 eV inside the valence band).", "Counting from the valence-band top, the study from r²SCAN+rVV10's energies, in HSE06's gap of 1.50 eV on r²SCAN's structure, has (+1/0) at 0.03 eV; (0/−1) at 0.51 eV; (−1/−2) at 1.28 eV.", "At a charge of 0, with one unpaired electron and 78% of the atoms' spin on four W, it has 6 Se at 2.60 to 2.77 Å and 2 W at 3.13 Å, where W had 6 Se at 2.52 Å and 2 W at 3.30 Å, and lies 0.3 Å off the site. At a charge of −1, it has 6 Se at 2.61 to 2.74 Å and 2 W at 3.14 Å, where W had 6 Se at 2.52 Å and 2 W at 3.30 Å, and lies 0.3 Å off the site. At a charge of −2, with one unpaired electron, it has 6 Se at 2.65 to 2.74 Å and 1 W at 3.24 Å, where W had 6 Se at 2.52 Å and 1 W at 3.30 Å.", "The defect's own relaxation in HSE06 gained 0.01 eV at +1, 0.01 eV at 0, 0.01 eV at −1, 0.01 eV at −2 and 0.01 eV at −3.", "At a charge of 0 the defect can capture an electron from the conduction-band bottom, which frees 1.06 eV. The atoms then move, by 1.3 amu^½ Å in mass-weighted distance, and give 0.04 eV to phonons, so the emission peaks at 1.01 eV. They relax too little within the cell for the phonons' energy to be told from noise, but by a classical estimate the band is 0.11 eV wide at half its height at 300 K. As it came, that energy is 21 meV, for a Huang–Rhys factor of 2.2, which is only for information. The two states' parabolas cross 5.7 eV up, which is the classical barrier to capture without light. Any error in HSE06's gap passes into these energies. With so little relaxation the barrier can't be told from noise either. This hybrid's light, as it's calculated here, wasn't checked against measurement.", "Each layer's mean position in its plane was held, since in a supercell one defect can make whole layers slide, as it couldn't in a large crystal. That near the conduction-band bottom, and at so high a charge, (−1/−2) may not lie in the gap at all, given the error of the correction for the cell's size."], "on DD-RSH-CAM": ["Our DFT code then relaxed the perfect cell and eight of the defect's structures in DD-RSH-CAM, on the same lattice but without dispersion forces. The perfect cell's atoms moved by up to 0.01 Å, which gained 0.02 eV, and the defect's structures were given the same moves beforehand. The valence-band top and the gap of 1.51 eV are DD-RSH-CAM's by our DFT code for the crystal's own cell, whose atoms were relaxed likewise, but on a k-mesh and with its symmetry kept. That widened the gap by 0.01 eV. DD-RSH-CAM's share of exact exchange falls from 100% at short range to 8% at long range, which is the inverse of the crystal's electronic permittivity, and is half way between at 0.4 Å. Where a band edge is made of d levels whose shell isn't full, DD-RSH-CAM's gap can be far too wide: by 1 to 3 eV in the monoxides from MnO to NiO (Liu et al., 2020, J. Phys.: Condens. Matter 32, 015502). In our tests it is 0.7 eV too wide in TiO₂, whose shell is empty, and in LiCoO₂, whose cobalt has no moment, it is 6.5 eV where HSE06 gives 4.2.", "At each structure's end our DFT code searched for a lower electronic state, with the net spin free. The atoms were held in that search, so it can miss a state that is lower only once they have moved. For the states that count it found none more than 0.03 eV lower.", "With r²SCAN+rVV10, VASP also relaxed the states that are stable or nearly so in a larger supercell, of 114 atoms whose images lie 14.4 Å apart, and corrected them likewise. That changed their energies by +0.10 eV at +1, −0.11 eV at 0, −0.27 eV at −1, −0.30 eV at −2 and −0.33 eV at −3. In that cell they and the perfect crystal were last relaxed with four k-points in place of one, which by itself changed their energies by up to 0.06 eV. DD-RSH-CAM wasn't run in that cell, and its energies at those charges are given the same changes. A still larger cell might move a level by up to as much again, either way. Any other charge takes the change of the nearest one that was repeated.", "As the Fermi level rises through the gap, the defect's charge goes from 0 to −1, then −2. (0/−1) lies 0.49 eV above the valence-band top and 1.02 eV below the conduction-band bottom. (−1/−2) lies 1.27 eV above the valence-band top and 0.24 eV below the conduction-band bottom. No positive state was found to be stable in the gap (though the crossing (+1/0) lies only 0.01 eV inside the valence band).", "Counting from the valence-band top, the study from r²SCAN+rVV10's energies, in HSE06's gap of 1.5 eV, has (+1/0) at 0.03 eV; (0/−1) at 0.51 eV; (−1/−2) at 1.28 eV. That puts (+1/0) 1.47 eV, (0/−1) 0.99 eV and (−1/−2) 0.22 eV below HSE06's conduction-band bottom.", "At a charge of 0, with one unpaired electron and 78% of the atoms' spin on four W, it has 6 Se at 2.61 to 2.77 Å and 2 W at 3.14 Å, where W had 6 Se at 2.52 Å and 2 W at 3.30 Å, and lies 0.3 Å off the site. At a charge of −1, it has 6 Se at 2.62 to 2.74 Å and 2 W at 3.15 Å, where W had 6 Se at 2.52 Å and 2 W at 3.30 Å, and lies 0.3 Å off the site. At a charge of −2, with one unpaired electron, it has 6 Se at 2.66 to 2.74 Å and 1 W at 3.24 Å, where W had 6 Se at 2.52 Å and 1 W at 3.30 Å.", "The defect's own relaxation in DD-RSH-CAM gained 0.00 eV at +1, 0.00 eV at 0, 0.01 eV at −1, 0.00 eV at −2 and 0.00 eV at −3.", "At a charge of 0 the defect can capture an electron from the conduction-band bottom, which frees 1.02 eV. The atoms then move, by 1.3 amu^½ Å in mass-weighted distance, and give 0.05 eV to phonons, so the emission peaks at 0.97 eV. They relax too little within the cell for the phonons' energy to be told from noise, but by a classical estimate the band is 0.12 eV wide at half its height at 300 K. As it came, that energy is 20 meV, for a Huang–Rhys factor of 2.4, which is only for information. The two states' parabolas cross 4.9 eV up, which is the classical barrier to capture without light. Any error in DD-RSH-CAM's gap passes into these energies. With so little relaxation the barrier can't be told from noise either. This hybrid's light, as it's calculated here, wasn't checked against measurement.", "Each layer's mean position in its plane was held, since in a supercell one defect can make whole layers slide, as it couldn't in a large crystal. That near the conduction-band bottom, and at so high a charge, (−1/−2) may not lie in the gap at all, given the error of the correction for the cell's size."]}, "run_times": ["HSE06 single point, with a search for lower states, in our DFT code, 2 runs (54 atoms): 177 to 301 s each on 8 vCPUs (AMD EPYC, Intel Xeon).", "HSE06 relaxation, with a search for lower states, in our DFT code, 9 runs (54 atoms): 198 to 1,863 s each on 8 vCPUs (AMD EPYC, Intel Xeon).", "HSE06 band edges of the host in our DFT code (6 atoms): 7 s on 16 vCPUs (AMD EPYC).", "HSE06 relaxation of the host's own cell in our DFT code (6 atoms): 26 s on 8 vCPUs (Intel Xeon).", "HSE06 band edges of the host in our DFT code (6 atoms): 41 s on 8 vCPUs (Intel Xeon).", "DD-RSH-CAM single point, with a search for lower states, in our DFT code, 2 runs (54 atoms): 222 to 548 s each on 8 vCPUs (AMD EPYC, Intel Xeon).", "DD-RSH-CAM relaxation, with a search for lower states, in our DFT code, 9 runs (54 atoms): 205 to 7,091 s each on 8 vCPUs (AMD EPYC, Intel Xeon).", "DD-RSH-CAM band edges of the host in our DFT code (6 atoms): 7 s on 16 vCPUs (AMD EPYC).", "DD-RSH-CAM relaxation of the host's own cell in our DFT code (6 atoms): 17 s on 8 vCPUs (Intel Xeon).", "DD-RSH-CAM band edges of the host in our DFT code (6 atoms): 17 s on 8 vCPUs (AMD EPYC).", "HSE06 single point of a reference in our DFT code, 2 runs (1 to 2 atoms): 14 to 79 s each on 8 vCPUs (AMD EPYC, Intel Xeon).", "r²SCAN+rVV10 single point, with a search for lower states, in our DFT code, 5 runs (54 atoms): 147 to 489 s each on 8 vCPUs (AMD EPYC, Intel Xeon).", "r²SCAN+rVV10 single point of a reference in our DFT code, 2 runs (1 to 2 atoms): 3 to 10 s each on 8 vCPUs (AMD EPYC).", "G₀W₀ of the host in our DFT code (6 atoms): 12 s on 16 vCPUs (AMD EPYC).", "G₀W₀ of a doped supercell in our DFT code, 2 runs (54 atoms): 92 to 115 s each on 16 vCPUs (AMD EPYC, Intel Xeon)."]}